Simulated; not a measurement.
{"formula": "Re2Al", "space_group": "I4/mmm", "property": "a structure, formation energy and energy above competing phases from up to four learned potentials", "method": {"name": "a look by learned potentials, starting from the crystal as relaxed in r²SCAN", "program": "UPET 0.3.1; MACE 0.3.16; ASE 3.30", "run_in": "the learned potential PET-MAD", "as_run": ["Learned potentials relaxed the crystal again, with its symmetry kept, so the structure and all values here come from their relaxations and not from DFT's. They give no moments and no gap. This is PET-MAD's structure."], "in_general": "Up to four learned potentials, and not DFT, relax the crystal, its elements and its likeliest competing phases: PET-MAD 1.6 and PET-OMATPES, which learned r²SCAN, and PET-OMat and MACE-MPA-0, which learned PBE. The first that suits it gives the values. None has dispersion or tells magnetic orders apart. For nine in ten dense, nonmagnetic crystals, volume was within 1% of r²SCAN's, and energy above competing phases within 25 meV per atom. ASE relaxes each structure, and our own scripts compare their energies. A gas is taken as a solid, with a fixed correction to r²SCAN's gas in the potentials that learned that functional."}, "notes": ["potential | learned from | space group | volume (Å³ per atom) | formation energy (eV per atom) | height above the lowest mixture (meV per atom)", "Fixed settings of the potentials' relaxations of a crystal and its competing phases, unless a run says otherwise: BFGS moves the atoms and the cell together, in steps of up to 0.15 Å, until the forces are under 0.003 eV/Å or ten energies in a row lie within 0.04 meV per atom. It stops after 300 steps, or fewer in a cell of over 20 atoms, and has then settled only if its energy moved by under 2 meV per atom in the last fifth of those steps."], "values": {"volume_in_a_learned_potential_at_its_own_relaxed_structure_in_Å³_per_atom": 14.19, "formation_energy_in_a_learned_potential_at_its_own_relaxed_structures_in_eV_per_atom": -0.302, "energy_above_competing_phases_in_a_learned_potential_at_its_own_relaxed_structures_in_meV_per_atom": -105}, "structure": {"cell": {"a": 2.984, "c": 9.564}, "sites": [["Re", "4e", 0, 0, 0.3307], ["Al", "2a", 0, 0, 0]], "relaxed_in": "r²SCAN", "starting_structure": "a calculated one from the Materials Project"}, "notes_on_the_results": {"notes": ["Learned potentials relaxed the crystal again, with its symmetry kept, so the structure and all values here come from their relaxations and not from DFT's. They give no moments and no gap. This is PET-MAD's structure.", "Relaxed Re₂Al: space group I4/mmm, 3 atoms in the primitive cell, 14.19 Å³ per atom, 15.57 g/cm³", "{\"group\": \"I4/mmm\", \"cell\": {\"a\": 2.984, \"c\": 9.564}, \"sites\": [[\"Re\", \"4e\", 0, 0, 0.3303], [\"Al\", \"2a\", 0, 0, 0]]}", "Neighbours: Re has 9 Re (4 at 2.61, 4 at 2.98 and 1 at 3.25 Å) and 4 Al at 2.66 Å [1 more Al at 3.16 Å]. Al has 8 Re at 2.66 Å and 4 Al at 2.98 Å.", "PET-MAD | r²SCAN | I4/mmm | 14.19 | −0.302 | −105", "PET-OMATPES | r²SCAN | I4/mmm | 14.23 | −0.323 | −66", "PET-OMat | PBE | I4/mmm | 14.48 | −0.269 | −57", "MACE-MPA-0 | PBE | I4/mmm | 14.27 | −0.269 | −53", "Each potential's energies are on its own scale. It relaxed the elements too, and the listed phases that were likeliest to compete: 2 compounds of other formulas. In PET-MAD the energy above these competing phases is −105 meV per atom, which is the height above the mixture.", "In PET-MAD, the lowest mixture is 51% Re₂₄Al₅ (from the Materials Project, space group I-43m) and 49% ReAl (from the Materials Project, space group P4/nmm), by atoms. In PET-OMATPES, PET-OMat and MACE-MPA-0, it is 67% ReAl (from the Materials Project, space group P4/nmm) and 33% elemental Re (space group P6_3/mmc), by atoms.", "Relaxing the crystal took 2 steps in PET-MAD, 9 steps in PET-OMATPES (from PET-MAD's result), 10 steps in PET-OMat and 10 steps in MACE-MPA-0."]}, "run_times": {"this_calculation": ["The learned potentials MACE-MPA-0, PET-MAD, PET-OMat and PET-OMATPES, relaxation in each, 7 runs: from 12 s (3 atoms) to 25 s (29 atoms) on 4 vCPUs, summing to 2.4 min."]}}